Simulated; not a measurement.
{"formula": "CaAl5", "space_group": "P6/mmm", "property": "electric field gradients and quadrupole couplings", "method": {"name": "r²SCAN", "program": "dft", "known_error": "In our tests on 74 crystals, 83 quadrupole couplings of various elements lay typically 10% from the measured ones, and within 25% four times in five, though small ones can be far off."}, "notes": ["The gradients are for atoms at rest. Vzz is the tensor's principal value of largest size. A coupling is the size of eQVzz/h, for the isotope's tabulated quadrupole moment Q (Stone, IAEA, INDC(NDS)-0833, 2021). A site's number counts its element's sites in the structure's order."], "caution": "Some of these results are doubtful; see the notes after them.", "structure": {"cell": {"a": 5.595, "c": 4.358}, "sites": [["Ca", "1a", 0, 0, 0], ["Al", "2c", "1/3", "2/3", 0], ["Al", "3g", 0.5, 0, 0.5]], "relaxed_in": "r²SCAN", "starting_structure": "a calculated one from the Open Quantum Materials Database"}, "values": {"sites": {"Ca": {"Vzz_1e21_V_per_m2": 1.43, "asymmetry": 0.0, "isotope": "43Ca", "quadrupole_coupling_size_MHz": 1.41, "highest_NQR_line_MHz": 0.303}, "Al1": {"Vzz_1e21_V_per_m2": -1.25, "asymmetry": 0.0, "Vzz_axis": "along c", "isotope": "27Al", "quadrupole_coupling_size_MHz": 4.44, "highest_NQR_line_MHz": 1.33}, "Al2": {"Vzz_1e21_V_per_m2": 0.27, "asymmetry": 0.91, "Vzz_axis": "at right angles to c", "isotope": "27Al", "quadrupole_coupling_size_MHz": 0.947, "highest_NQR_line_MHz": 0.254}}}, "ground_state": {"method": "r²SCAN", "program": "dft", "energy_above_hull_meV_per_atom": 41, "magnetic_order": "none"}, "notes_on_the_results": {"notes": ["By Löwdin's projections, Al1's p orbital along the axis of Vzz holds 0.71 electrons, and the two across it 0.73 each on average; Al2's p orbital along the axis of Vzz holds 0.81 electrons, and the two across it 0.70 each on average. These counts move charge from anions to cations, so they compare only between sites with like neighbours, and to about 0.03 electron. In our tests an imbalance of under 0.2 electron followed the gradient poorly.", "At Ca, a coarser mesh of k-points may change the gradient by up to a quarter, or by 0.04 × 10²¹ V/m² where it is small.", "Where the asymmetry is near 1, Vzz's sign and axis say little."]}, "run_times": {"this_property": ["r²SCAN single point with electric field gradients (6 atoms, 4,275 k-points): 5 s on 16 vCPUs (AMD EPYC).", "r²SCAN single point with electric field gradients (6 atoms, 2,160 k-points): 14 s on 4 vCPUs (Intel Xeon).", "r²SCAN single point (6 atoms, 891 k-points): 8 s on 4 vCPUs (Intel Xeon).", "Together these used 2.8 vCPU-minutes."]}}